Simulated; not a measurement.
{"formula": "BaIr4Bi12", "space_group": "Im-3", "property": "electric field gradients and quadrupole couplings", "method": {"name": "r²SCAN+rVV10", "program": "dft", "known_error": "In our tests on 74 crystals, 83 quadrupole couplings of various elements lay typically 10% from the measured ones, and within 25% four times in five, though small ones can be far off."}, "notes": ["The gradients are for atoms at rest. Vzz is the tensor's principal value of largest size. A coupling is the size of eQVzz/h, for the isotope's tabulated quadrupole moment Q (Stone, IAEA, INDC(NDS)-0833, 2021, and for Bi arXiv:2503.19488). The gradients are calculated with harder PAW data than usual, which can change the gradients at elements other than Bi by about a tenth.", "Spin–orbit coupling is left out, which can move the gradients at and beside Ir and Bi. In our tests it moved some heavy elements' by next to nothing, and Bi's in Bi₂Se₃ by over half."], "caution": "Some of these results are doubtful; see the notes after them.", "values": {"sites": {"Ba": {"Vzz_1e21_V_per_m2": 0.0}, "Ir": {"Vzz_1e21_V_per_m2": null}, "Bi": {"Vzz_1e21_V_per_m2": -28.6, "asymmetry": 0.31, "Vzz_axis": "along ⟨100⟩", "isotope": "209Bi", "quadrupole_coupling_size_MHz": 292, "highest_NQR_line_MHz": 48.3}}}, "structure": {"cell": {"a": 9.787}, "sites": [["Ba", "2a", 0, 0, 0], ["Ir", "8c", 0.25, 0.25, 0.25], ["Bi", "24g", 0, 0.1593, 0.3386]], "relaxed_in": "r²SCAN+rVV10", "starting_structure": "a calculated one from the Alexandria database"}, "ground_state": {"method": "r²SCAN+rVV10", "program": "dft", "energy_above_hull_meV_per_atom": 0, "magnetic_order": "none"}, "notes_on_the_results": {"notes": ["In 10²¹ V/m², Vzz comes out as +0.91 (asymmetry 0.00) at Ir. That isn't given as a value, since it changes much with the k-points.", "By Löwdin's projections, Bi's p orbital along the axis of Vzz holds 1.13 electrons, and the two across it 1.02 each on average. These counts move charge from anions to cations, so they compare only between sites with like neighbours, and to about 0.03 electron. In our tests an imbalance of under 0.2 electron followed the gradient poorly."]}, "run_times": {"this_property": ["r²SCAN+rVV10 single point with electric field gradients, 2 runs (17 atoms, 800 eV cutoff): 23 s (6×6×6 k-mesh) and 90 s (8×8×8 k-mesh) on 16 vCPUs.", "r²SCAN+rVV10 single point (17 atoms, 6×6×6 k-mesh): 31 s on 16 vCPUs (Intel Xeon).", "Together these used 38 vCPU-minutes."]}}